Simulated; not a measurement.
{"material": "amorphous SiO₂/largely crystalline HfO₂ with an oxide layer of 50% La and 50% Lu, at 3.6×10¹⁴ cations/cm²", "family": "thinner and thicker dipole layers between amorphous silica and largely crystalline hafnia", "design": {"dopant": "Lu", "codopant": "La", "share": 50, "cations": 4}, "added_cations_1e14_per_cm2": {"La": 1.81, "Lu": 1.81}, "method": "Learned potentials made this structure. NEP89 quenched the two films, and PET-MAD relaxed them, and then, with every mass set to 25 u, melted the middle of the stack at 5000 K, held it at 3200 K for 4.5 ps, cooled it to 1400 K in 9 ps and then to 100 K, and relaxed it. r²SCAN at 500 eV (PAW, Γ point, dipole correction) then relaxed it for up to 12 steps, towards 0.12 eV/Å. Atoms tagged 0 stayed where the potentials put them, and those tagged 2 moved as one body. The undoped stacks' and crystalline oxides' values were calculated beforehand in the DFT code, with the same PAW files. A threshold shift is the vacuum step of a blank, which is the same stack with a layer of HfO₂, less this stack's. The blank's layer has as many cations as this one. What HSE06 adds to the blank is taken from a blank with eight. No cell was tested for whether bonds still join the silica to the hafnia.", "check_against_measurements": "At this dose the method failed its check. With La, Al and Y, mean shifts from the blank were 0.165 V off, where predicting no shift gives 0.166, though the three came out in the measured order. From the stack with no layer, which wasn't the check's zero, they were 0.05 V off. The measured values were interpolated or scaled from other doses, and the other elements and quantities are unchecked at this one. Measured with La alone, in other stacks: −55 mV for each 10¹⁴/cm² (Suarez-Segovia et al., IEEE Electron Device Letters), and −0.35 V from a cap of unknown dose (Sato et al., VLSI Symposium 2008). No measured shift was compared for Lu.", "limits": "There is no silicon channel, gate metal or fixed charge, and the layer was put at the interface by hand. The potentials have no explicit long-range electrostatics. PET-MAD's energies favour large dipoles more than r²SCAN's do, so it probably exaggerates differences between layers. The slab's free faces can set its gap. The melt's height is fixed by an assumed volume for each oxide, which the added thickness mostly repeats.", "note": "This is one small glass. Its step scatters from glass to glass by 0.6 to 1.2 V, depending on the layer, so only the mean of many is a prediction. A state's shares are as the DFT code divides it among the atoms, and another division would give other shares.", "zero_of_the_shifts": "The blank only adds HfO₂ to HfO₂, which should shift nothing, yet its vacuum step lies 0.21 ± 0.05 V from that of the stack with no layer, for an unknown cause. So the zero of these shifts is unsure by about that much, and those from the blank were mostly more negative than the measured ones.", "threshold_shift_of_all_cells_V": {"mean": -0.319, "standard_error": 0.07, "cells": 128, "mean_from_the_stack_with_no_layer": -0.106}, "r2SCAN": {"vacuum_step_hafnia_less_silica_eV": -0.534, "slab_gap_eV": 4.416, "highest_filled_state_shares": {"O": 0.95, "Si": 0.0, "Hf": 0.05, "La": 0.0, "Lu": 0.0}, "lowest_empty_state_shares": {"O": 0.43, "Si": 0.01, "Hf": 0.49, "La": 0.05, "Lu": 0.02}, "threshold_shift_V": 0.021, "largest_force_left_eV_per_angstrom": 0.096, "dopants": {"La": {"effective_coordination_number": 4.37, "oxygen_bond_angstrom": 2.377, "share_of_its_oxygens_on_Si": 0.1, "share_of_its_oxygens_on_Hf": 1.0}, "Lu": {"effective_coordination_number": 5.83, "oxygen_bond_angstrom": 2.242, "share_of_its_oxygens_on_Si": 0.23, "share_of_its_oxygens_on_Hf": 0.92}}, "Si_O_Si_bridges": 44, "oxygens_on_one_Si": 8, "O_O_bonds": 0}, "structure_from_the_learned_potentials": {"cell_angstrom": [10.5, 10.5, 28.0], "elements": "O O O Si O O Si O O Si Si Si O O Si Si O Si O Si O Si Si Si O O Si O Si O O O Si Si O O Si O O Si O O Si O O O O O O O O O O Si O Si Si O O Si O O O O O O O O Si O O O O Hf Hf O O O O O O O O Hf Hf O O Hf O O O Hf O O O O Hf Hf O O O O Hf O Hf O O O Hf O Hf Hf O O O O O Hf Hf Hf O O O Hf Hf O O Hf O Hf O O O Hf O Hf O O O O Hf O Hf O O O O O O La Lu O Lu La", "tags": "0110111100111100010000100000110111010111101111010000110011100111100010102121122122212112121111111122221112222122121112211221221112222211211222111111111111", "positions_angstrom": [[9.99, 1.163, 5.407], [5.778, 9.407, 10.608], [10.203, 8.112, 12.177], [6.334, 0.602, 7.197], [10.319, 8.379, 9.378], [0.124, 3.466, 10.339], [8.11, 2.298, 10.929], [0.818, 10.028, 11.187], [8.33, 4.993, 7.9], [7.31, 4.896, 9.164], [0.094, 2.148, 9.378], [4.453, 8.767, 9.917], [8.471, 9.567, 10.685], [9.281, 1.497, 10.072], [10.016, 8.405, 7.788], [2.273, 7.023, 7.017], [2.165, 5.665, 6.119], [7.492, 5.86, 11.667], [5.89, 4.426, 8.483], [10.462, 2.546, 6.196], [2.137, 4.033, 8.189], [7.879, 7.685, 5.974], [2.581, 4.672, 12.23], [8.198, 4.75, 6.283], [9.816, 9.944, 7.287], [5.176, 10.099, 6.645], [4.969, 8.501, 6.867], [7.59, 0.715, 6.179], [3.516, 1.77, 12.997], [7.109, 6.159, 10.115], [8.616, 7.689, 7.411], [2.84, 3.286, 13.02], [10.499, 4.892, 11.087], [9.999, 8.997, 10.831], [2.608, 6.528, 8.542], [7.802, 3.667, 10.091], [9.007, 10.452, 5.962], [0.96, 4.855, 12.388], [2.929, 4.669, 10.626], [7.082, 10.271, 10.167], [2.971, 1.028, 11.644], [3.49, 7.952, 6.423], [3.694, 7.523, 12.673], [9.116, 5.488, 11.708], [6.899, 1.226, 10.842], [7.171, 9.567, 13.592], [8.546, 9.016, 5.21], [7.279, 1.694, 14.919], [6.987, 0.029, 8.562], [0.841, 7.789, 7.066], [8.214, 6.169, 5.44], [1.482, 3.083, 5.836], [3.87, 7.742, 11.058], [6.668, 8.056, 13.562], [6.249, 7.796, 6.129], [5.566, 3.624, 7.084], [2.106, 5.219, 9.326], [6.6, 4.887, 12.531], [1.479, 1.338, 9.524], [2.477, 4.132, 6.604], [10.492, 2.224, 7.779], [8.263, 2.69, 12.472], [5.124, 7.723, 13.397], [3.188, 9.801, 9.699], [3.272, 5.967, 12.891], [5.664, 2.043, 7.397], [4.088, 3.887, 6.456], [4.992, 8.235, 8.456], [2.153, 0.266, 10.499], [6.736, 4.058, 6.036], [0.677, 5.789, 9.92], [9.41, 3.754, 5.853], [3.66, 0.485, 20.776], [1.401, 9.933, 17.569], [2.247, 5.742, 21.261], [4.762, 2.862, 17.936], [0.232, 1.052, 17.883], [8.868, 2.243, 22.74], [8.87, 9.239, 22.742], [2.865, 8.205, 16.787], [1.132, 0.492, 20.976], [6.383, 3.993, 20.976], [0.81, 9.243, 22.788], [9.277, 7.091, 13.815], [10.164, 0.491, 22.368], [10.158, 5.801, 18.381], [7.364, 7.09, 14.678], [2.248, 9.241, 21.261], [3.033, 0.772, 14.164], [8.869, 5.743, 22.743], [3.251, 0.381, 17.06], [9.021, 4.243, 18.694], [5.892, 0.524, 18.101], [1.385, 9.822, 15.613], [8.587, 3.68, 16.853], [10.262, 9.032, 18.382], [6.509, 9.217, 17.464], [6.587, 3.129, 13.646], [8.911, 7.486, 20.783], [3.618, 9.239, 22.734], [8.912, 0.487, 20.785], [0.81, 2.242, 22.789], [3.487, 9.587, 15.397], [2.532, 9.226, 19.15], [3.474, 7.364, 18.497], [6.384, 0.494, 20.975], [3.658, 3.989, 20.778], [1.13, 3.992, 20.973], [4.911, 7.492, 22.363], [2.366, 5.759, 19.178], [7.5, 9.243, 21.268], [2.246, 2.243, 21.26], [7.88, 7.674, 17.141], [6.058, 2.242, 22.789], [10.016, 5.6, 14.733], [5.083, 2.081, 12.996], [8.041, 2.22, 19.0], [4.911, 0.491, 22.361], [10.164, 3.991, 22.367], [8.448, 0.067, 14.801], [2.497, 2.309, 19.169], [1.133, 7.491, 20.975], [6.385, 7.493, 20.977], [3.031, 4.098, 18.174], [4.911, 3.991, 22.362], [6.058, 5.741, 22.79], [7.621, 5.609, 19.032], [9.06, 0.414, 18.664], [9.669, 8.807, 14.654], [7.498, 2.243, 21.268], [3.616, 2.24, 22.731], [3.618, 5.743, 22.732], [0.811, 5.74, 22.787], [10.164, 7.491, 22.367], [8.155, 0.134, 16.833], [9.088, 7.449, 18.668], [3.66, 7.487, 20.776], [4.219, 5.635, 17.461], [7.794, 9.266, 19.197], [8.909, 3.99, 20.785], [7.499, 5.742, 21.269], [6.058, 9.244, 22.789], [4.064, 1.1, 18.687], [1.709, 3.831, 16.766], [5.419, 9.296, 15.777], [2.762, 8.564, 13.508], [6.168, 3.949, 15.427], [5.367, 7.88, 18.313], [7.551, 7.364, 12.301], [0.073, 3.518, 15.384], [6.75, 2.3, 16.952], [10.048, 0.979, 14.147], [0.826, 9.837, 13.621], [6.344, 5.877, 16.69]]}, "structure_after_r2SCAN": {"cell_angstrom": [10.5, 10.5, 28.0], "elements": "O O O Si O O Si O O Si Si Si O O Si Si O Si O Si O Si Si Si O O Si O Si O O O Si Si O O Si O O Si O O Si O O O O O O O O O O Si O Si Si O O Si O O O O O O O O Si O O O O Hf Hf O O O O O O O O Hf Hf O O Hf O O O Hf O O O O Hf Hf O O O O Hf O Hf O O O Hf O Hf Hf O O O O O Hf Hf Hf O O O Hf Hf O O Hf O Hf O O O Hf O Hf O O O O Hf O Hf O O O O O O La Lu O Lu La", "tags": "0110111100111100010000100000110111010111101111010000110011100111100010102121122122212112121111111122221112222122121112211221221112222211211222111111111111", "positions_angstrom": [[9.99, 1.163, 5.407], [5.862, 9.378, 10.615], [10.255, 7.858, 11.959], [6.334, 0.602, 7.197], [10.407, 8.392, 9.338], [0.254, 3.392, 10.395], [8.156, 2.28, 10.87], [0.85, 9.992, 11.229], [8.33, 4.993, 7.9], [7.31, 4.896, 9.164], [0.153, 2.125, 9.372], [4.531, 8.755, 9.936], [8.552, 9.55, 10.63], [9.323, 1.482, 10.024], [10.016, 8.405, 7.788], [2.273, 7.023, 7.017], [2.165, 5.665, 6.119], [7.59, 5.888, 11.673], [5.89, 4.426, 8.483], [10.462, 2.546, 6.196], [2.137, 4.033, 8.189], [7.879, 7.685, 5.974], [2.684, 4.762, 12.22], [8.198, 4.75, 6.283], [9.816, 9.944, 7.287], [5.176, 10.099, 6.645], [4.969, 8.501, 6.867], [7.59, 0.715, 6.179], [3.633, 1.876, 12.965], [7.163, 6.157, 10.119], [8.616, 7.689, 7.411], [2.926, 3.376, 13.036], [10.557, 4.85, 11.09], [10.064, 8.942, 10.808], [2.608, 6.528, 8.542], [7.812, 3.626, 10.032], [9.007, 10.452, 5.962], [1.06, 4.895, 12.373], [3.003, 4.735, 10.616], [7.152, 10.25, 10.159], [2.854, 1.08, 11.733], [3.49, 7.952, 6.423], [3.865, 7.574, 12.655], [9.153, 5.364, 11.671], [6.955, 1.201, 10.828], [7.548, 9.657, 13.403], [8.546, 9.016, 5.21], [7.409, 1.685, 14.809], [6.987, 0.029, 8.562], [0.841, 7.789, 7.066], [8.214, 6.169, 5.44], [1.482, 3.083, 5.836], [4.019, 7.668, 11.033], [6.866, 8.217, 13.534], [6.249, 7.796, 6.129], [5.566, 3.624, 7.084], [2.127, 5.217, 9.322], [6.67, 4.914, 12.511], [1.51, 1.254, 9.477], [2.477, 4.132, 6.604], [10.492, 2.224, 7.779], [8.378, 2.647, 12.414], [5.287, 7.907, 13.397], [3.271, 9.809, 9.808], [3.404, 6.027, 12.925], [5.664, 2.043, 7.397], [4.088, 3.887, 6.456], [4.992, 8.235, 8.456], [2.165, 0.247, 10.531], [6.736, 4.058, 6.036], [0.677, 5.73, 9.883], [9.41, 3.754, 5.853], [4.326, 0.564, 20.597], [1.943, 10.242, 17.535], [2.913, 5.82, 21.082], [5.351, 2.876, 17.817], [0.722, 1.287, 17.788], [9.534, 2.322, 22.561], [9.536, 9.318, 22.562], [3.581, 8.106, 16.545], [1.798, 0.571, 20.796], [7.049, 4.072, 20.797], [1.476, 9.321, 22.608], [9.508, 7.349, 13.784], [10.83, 0.57, 22.189], [10.781, 5.871, 18.146], [7.589, 7.288, 14.664], [2.914, 9.32, 21.082], [3.288, 0.887, 14.179], [9.535, 5.822, 22.564], [3.867, 0.394, 16.881], [9.652, 4.33, 18.528], [6.506, 0.539, 17.958], [1.853, 9.812, 15.66], [9.06, 3.825, 16.707], [10.888, 9.2, 18.301], [7.135, 9.258, 17.237], [6.733, 3.158, 13.575], [9.577, 7.565, 20.604], [4.284, 9.318, 22.555], [9.578, 0.566, 20.605], [1.475, 2.321, 22.609], [4.005, 9.54, 15.304], [3.205, 9.346, 18.949], [4.121, 7.403, 18.318], [7.05, 0.573, 20.796], [4.324, 4.068, 20.598], [1.796, 4.07, 20.794], [5.577, 7.57, 22.183], [2.977, 5.827, 19.002], [8.166, 9.321, 21.089], [2.912, 2.321, 21.081], [8.588, 7.779, 16.945], [6.723, 2.321, 22.61], [10.303, 5.868, 14.654], [5.184, 2.2, 12.829], [8.594, 2.324, 18.854], [5.577, 0.569, 22.182], [10.83, 4.07, 22.188], [8.816, 0.306, 14.577], [3.103, 2.311, 18.979], [1.799, 7.57, 20.795], [7.05, 7.572, 20.798], [3.636, 4.145, 18.026], [5.577, 4.07, 22.182], [6.724, 5.82, 22.61], [8.295, 5.723, 18.885], [9.566, 0.527, 18.491], [10.078, 9.13, 14.393], [8.164, 2.322, 21.088], [4.282, 2.318, 22.552], [4.284, 5.822, 22.553], [1.477, 5.819, 22.608], [10.829, 7.57, 22.188], [8.72, 0.254, 16.605], [9.766, 7.553, 18.486], [4.326, 7.566, 20.597], [4.874, 5.646, 17.385], [8.398, 9.329, 19.0], [9.574, 4.069, 20.605], [8.165, 5.821, 21.09], [6.724, 9.323, 22.61], [4.685, 1.088, 18.536], [2.297, 3.947, 16.616], [5.983, 9.415, 15.59], [2.956, 8.682, 13.395], [6.574, 4.013, 15.347], [6.022, 7.908, 18.089], [7.655, 7.382, 12.29], [0.597, 3.801, 15.211], [7.252, 2.385, 16.839], [10.449, 1.346, 14.171], [1.334, 10.242, 13.697], [6.999, 5.899, 16.621]]}, "run_times": ["melt and quench of 2 cells with the learned potential PET-MAD, 64 runs (154 atoms): 2,233 to 4,545 s each on 4 vCPUs (AMD EPYC, Intel Xeon).", "r²SCAN relaxation, 128 runs (154 atoms): 103 to 852 s each on 16 vCPUs (AMD EPYC, Intel Xeon).", "HSE06 single point, 4 runs (154 atoms): 422 to 694 s each on 16 vCPUs (AMD EPYC)."]}